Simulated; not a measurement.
{"material": "amorphous SiO₂/largely crystalline HfO₂ with an oxide layer of 75% P and 25% Po", "family": "dipole layers between amorphous silica and largely crystalline hafnia", "design": {"dopant": "P", "codopant": "Po", "share": 25}, "added_cations_1e14_per_cm2": {"P": 5.44, "Po": 1.81}, "method": "Learned potentials made this structure. NEP89 quenched the two films, and PET-MAD relaxed them, and then, with every mass set to 25 u, melted the middle of the stack at 5000 K, held it at 3200 K for 4.5 ps, cooled it to 1400 K in 9 ps and then to 100 K, and relaxed it. r²SCAN at 500 eV (PAW, Γ point, dipole correction) then relaxed it for up to 12 steps, towards 0.12 eV/Å. Atoms tagged 0 stayed where the potentials put them, and those tagged 2 moved as one body. The undoped stacks' and crystalline oxides' values were calculated beforehand in the DFT code, with the same PAW files. A threshold shift is the vacuum step of a blank, which is the same stack with a layer of HfO₂, less this stack's. In trials with P alone, no chain of bonds joined the silica to the hafnia in 3 of 16 cells. The shift of such a cell is that of two separate faces with the oxide between them, and not of a bonded gate stack.", "check_against_measurements": "This method missed its check: for six elements, differences between mean shifts were 0.32 V off, where 0.25 was allowed and predicting no change gives 0.44. That supports a large change's direction, and not its size. The other quantities are unchecked. No measured shift was compared for P. No measured shift was compared for Po.", "limits": "There is no silicon channel, gate metal or fixed charge, and the layer was put at the interface by hand. The potentials have no explicit long-range electrostatics. PET-MAD's energies favour large dipoles more than r²SCAN's do, so it probably exaggerates differences between layers. The slab's free faces can set its gap. The melt's height is fixed by an assumed volume for each oxide, which the added thickness mostly repeats.", "note": "This is one small glass. Its step scatters from glass to glass by 0.6 to 1.2 V, depending on the layer, so only the mean of many is a prediction. A state's shares are as the DFT code divides it among the atoms, and another division would give other shares.", "zero_of_the_shifts": "The blank only adds HfO₂ to HfO₂, which should shift nothing, yet its vacuum step lies 0.26 ± 0.05 V from that of the stack with no layer, for an unknown cause. So the zero of these shifts is unsure by about that much, and those from the blank were mostly more negative than the measured ones.", "threshold_shift_of_all_cells_V": {"mean": -1.216, "standard_error": 0.086, "cells": 121, "mean_from_the_stack_with_no_layer": -0.967}, "r2SCAN": {"vacuum_step_hafnia_less_silica_eV": 0.652, "slab_gap_eV": 0.439, "highest_filled_state_shares": {"O": 0.95, "Si": 0.0, "Hf": 0.05, "P": 0.0, "Po": 0.0}, "lowest_empty_state_shares": {"O": 0.48, "Si": 0.02, "Hf": 0.0, "P": 0.0, "Po": 0.5}, "threshold_shift_V": -2.27, "largest_force_left_eV_per_angstrom": 0.111, "dopants": {"P": {"effective_coordination_number": 3.9, "oxygen_bond_angstrom": 1.536, "share_of_its_oxygens_on_Si": 0.25, "share_of_its_oxygens_on_Hf": 0.58}, "Po": {"effective_coordination_number": 2.74, "oxygen_bond_angstrom": 2.003, "share_of_its_oxygens_on_Si": 0.33, "share_of_its_oxygens_on_Hf": 0.17}}, "Si_O_Si_bridges": 43, "oxygens_on_one_Si": 11, "O_O_bonds": 0}, "structure_from_the_learned_potentials": {"cell_angstrom": [10.5, 10.5, 30.0], "elements": "O O O O O O Si Si O Si Si O Si Si O O O Si O O O O O Si O Si O O O O O O Si O O Si Si Si O Si O O O O Si O O O Si O O Si Si Si O Si O O O Si O Si O O O Si O O O Si O O O Hf O Hf O O Hf O O O O O Hf Hf O O O O O O Hf O Hf O O O O Hf O O O O O O Hf Hf Hf Hf O O Hf O O O Hf Hf O O O Hf O O O Hf Hf Hf O Hf O O O Hf Hf O O Hf O O O O O Hf O O O O O O P O O O O P Po O O O O O O Po P P O O O P P", "tags": "010010110101110000001111100001100101110110010101000011100010001111111111211221122212122212112112111122211112121122222122212122222121121112112111111111111111111111111111111", "positions_angstrom": [[6.141, 8.973, 7.303], [9.704, 3.724, 12.556], [9.391, 1.949, 9.062], [10.166, 5.298, 6.256], [0.727, 7.855, 10.014], [6.963, 2.756, 8.415], [8.064, 3.224, 9.47], [9.948, 7.532, 14.1], [1.742, 6.793, 5.484], [3.951, 10.353, 10.448], [8.683, 5.002, 6.863], [6.902, 8.312, 12.353], [9.431, 5.31, 12.618], [1.565, 9.473, 15.043], [5.403, 3.307, 6.457], [3.148, 7.397, 7.661], [1.824, 9.548, 7.986], [3.17, 6.574, 6.257], [3.683, 3.306, 8.435], [4.172, 9.455, 9.052], [4.774, 9.652, 11.647], [8.956, 0.136, 11.108], [1.375, 10.206, 13.619], [3.808, 2.929, 9.99], [0.609, 8.141, 15.013], [0.199, 6.823, 6.007], [8.494, 9.266, 6.579], [4.538, 7.1, 5.528], [6.724, 8.22, 5.007], [3.142, 1.579, 13.173], [2.284, 3.027, 10.562], [7.877, 6.436, 6.641], [0.592, 8.653, 8.573], [4.375, 1.413, 10.183], [10.077, 9.801, 9.056], [9.044, 0.403, 9.502], [10.065, 7.462, 11.042], [5.932, 9.54, 12.801], [7.638, 0.006, 8.817], [7.276, 7.063, 11.446], [5.038, 6.558, 14.429], [3.407, 5.007, 6.508], [8.854, 4.558, 8.436], [10.324, 5.829, 11.334], [5.357, 8.448, 5.946], [7.92, 5.873, 12.459], [4.016, 9.436, 6.288], [2.832, 2.251, 15.831], [8.147, 7.855, 5.797], [7.968, 3.675, 6.177], [6.979, 1.038, 6.469], [7.304, 10.127, 7.29], [3.685, 2.398, 14.454], [5.828, 5.112, 9.897], [6.767, 0.432, 12.617], [4.506, 4.257, 7.424], [0.11, 7.644, 7.409], [5.345, 5.358, 8.337], [5.49, 9.282, 14.314], [3.329, 9.028, 7.736], [9.567, 7.525, 5.029], [6.842, 2.643, 6.805], [7.786, 2.382, 10.97], [0.897, 5.412, 16.522], [2.415, 0.012, 11.125], [8.025, 1.143, 11.961], [4.766, 4.087, 10.632], [10.089, 5.909, 13.958], [5.948, 6.541, 10.69], [1.965, 0.719, 12.509], [10.056, 8.095, 12.565], [3.016, 8.948, 15.308], [10.398, 3.584, 24.991], [3.449, 9.222, 19.434], [9.102, 4.38, 19.318], [10.396, 10.274, 23.466], [5.146, 9.156, 23.178], [6.868, 0.35, 21.423], [5.26, 6.051, 20.75], [5.146, 6.434, 22.979], [5.147, 3.904, 23.169], [6.894, 3.585, 24.988], [3.275, 2.405, 21.164], [8.646, 9.159, 23.173], [4.987, 1.208, 20.873], [6.896, 5.023, 23.459], [10.398, 6.39, 24.931], [10.394, 1.141, 24.942], [4.87, 7.896, 20.187], [1.645, 9.154, 23.174], [3.75, 6.239, 16.706], [2.245, 6.126, 18.736], [1.645, 7.682, 24.562], [3.357, 10.359, 21.271], [4.708, 8.091, 15.769], [8.647, 3.909, 23.177], [0.703, 1.805, 12.333], [10.459, 5.298, 21.443], [8.531, 7.78, 14.895], [6.413, 8.614, 18.863], [5.154, 1.183, 22.982], [8.646, 6.437, 22.976], [3.393, 8.83, 24.993], [2.985, 0.878, 18.916], [2.146, 8.186, 20.558], [2.967, 3.996, 17.694], [4.137, 2.2, 17.996], [1.646, 2.435, 24.567], [0.41, 7.023, 17.732], [5.145, 7.683, 24.565], [1.627, 5.298, 8.64], [5.303, 10.247, 19.497], [10.398, 5.021, 23.459], [3.397, 6.388, 24.935], [1.65, 6.431, 22.977], [10.394, 8.832, 24.99], [3.396, 10.268, 23.464], [1.21, 3.554, 16.4], [6.895, 6.391, 24.934], [6.896, 8.832, 24.991], [8.647, 1.189, 22.982], [1.622, 6.38, 20.845], [1.648, 3.902, 23.173], [6.806, 7.792, 16.726], [3.397, 3.582, 24.99], [3.397, 5.02, 23.46], [8.645, 7.687, 24.561], [5.148, 2.437, 24.564], [3.399, 1.14, 24.934], [8.67, 0.375, 20.572], [1.642, 1.182, 22.984], [6.926, 5.029, 21.354], [8.076, 9.554, 19.3], [6.896, 10.274, 23.466], [1.773, 1.283, 20.787], [7.178, 6.944, 19.745], [5.592, 3.503, 16.279], [8.646, 2.436, 24.568], [4.625, 8.682, 17.683], [0.447, 0.355, 18.759], [6.9, 1.142, 24.942], [1.026, 10.465, 16.263], [9.993, 8.885, 17.41], [8.683, 5.866, 20.618], [10.422, 2.953, 17.744], [0.258, 2.809, 14.649], [8.54, 7.506, 10.492], [3.388, 5.446, 21.293], [5.327, 2.557, 19.423], [7.569, 1.966, 15.593], [7.929, 6.929, 16.104], [4.678, 5.37, 18.879], [5.478, 1.134, 16.911], [10.483, 0.073, 21.36], [7.3, 4.543, 10.168], [6.136, 2.039, 15.852], [5.745, 4.742, 14.41], [9.01, 6.582, 17.092], [1.794, 8.798, 17.981], [7.404, 5.611, 15.554], [8.949, 1.557, 13.307], [10.315, 6.862, 19.565], [8.734, 1.982, 19.395], [0.675, 4.058, 9.677], [9.819, 3.036, 19.182], [3.458, 5.494, 17.98], [5.236, 1.826, 14.544], [3.784, 3.988, 14.128], [0.486, 2.822, 20.15], [10.188, 2.443, 13.31], [0.64, 9.847, 17.686]]}, "structure_after_r2SCAN": {"cell_angstrom": [10.5, 10.5, 30.0], "elements": "O O O O O O Si Si O Si Si O Si Si O O O Si O O O O O Si O Si O O O O O O Si O O Si Si Si O Si O O O O Si O O O Si O O Si Si Si O Si O O O Si O Si O O O Si O O O Si O O O Hf O Hf O O Hf O O O O O Hf Hf O O O O O O Hf O Hf O O O O Hf O O O O O O Hf Hf Hf Hf O O Hf O O O Hf Hf O O O Hf O O O Hf Hf Hf O Hf O O O Hf Hf O O Hf O O O O O Hf O O O O O O P O O O O P Po O O O O O O Po P P O O O P P", "tags": "010010110101110000001111100001100101110110010101000011100010001111111111211221122212122212112112111122211112121122222122212122222121121112112111111111111111111111111111111", "positions_angstrom": [[6.141, 8.973, 7.303], [9.6, 3.768, 12.539], [9.391, 1.949, 9.062], [10.166, 5.298, 6.256], [0.766, 7.828, 9.971], [6.963, 2.756, 8.415], [8.068, 3.24, 9.462], [9.985, 7.608, 13.997], [1.742, 6.793, 5.484], [3.93, 10.392, 10.418], [8.683, 5.002, 6.863], [6.922, 8.435, 12.207], [9.403, 5.361, 12.583], [1.599, 9.57, 14.87], [5.403, 3.307, 6.457], [3.148, 7.397, 7.661], [1.824, 9.548, 7.986], [3.17, 6.574, 6.257], [3.683, 3.306, 8.435], [4.172, 9.455, 9.052], [4.709, 9.698, 11.639], [8.957, 0.151, 11.09], [1.339, 10.288, 13.443], [3.837, 2.96, 9.996], [0.68, 8.208, 14.86], [0.199, 6.823, 6.007], [8.494, 9.266, 6.579], [4.538, 7.1, 5.528], [6.724, 8.22, 5.007], [3.125, 1.674, 12.99], [2.316, 3.12, 10.565], [7.877, 6.436, 6.641], [0.592, 8.653, 8.573], [4.394, 1.441, 10.153], [10.077, 9.801, 9.056], [9.047, 0.408, 9.495], [10.071, 7.455, 10.968], [5.936, 9.622, 12.726], [7.638, 0.006, 8.817], [7.288, 7.148, 11.365], [5.007, 6.731, 14.161], [3.407, 5.007, 6.508], [8.854, 4.558, 8.436], [10.302, 5.819, 11.266], [5.357, 8.448, 5.946], [7.915, 5.969, 12.386], [4.016, 9.436, 6.288], [2.901, 2.412, 15.614], [8.147, 7.855, 5.797], [7.968, 3.675, 6.177], [6.979, 1.038, 6.469], [7.304, 10.127, 7.29], [3.696, 2.569, 14.216], [5.84, 5.142, 9.895], [6.73, 0.526, 12.496], [4.506, 4.257, 7.424], [0.11, 7.644, 7.409], [5.345, 5.358, 8.337], [5.582, 9.404, 14.249], [3.329, 9.028, 7.736], [9.567, 7.525, 5.029], [6.842, 2.643, 6.805], [7.84, 2.436, 10.958], [0.996, 5.541, 16.323], [2.367, 0.097, 10.982], [8.048, 1.18, 11.938], [4.797, 4.11, 10.631], [10.104, 5.98, 13.878], [5.953, 6.586, 10.643], [1.927, 0.822, 12.37], [10.08, 8.13, 12.447], [3.069, 9.078, 15.081], [10.562, 3.764, 24.766], [3.534, 9.414, 19.225], [9.211, 4.567, 19.141], [10.56, 10.454, 23.24], [5.31, 9.336, 22.953], [7.018, 0.484, 21.182], [5.415, 6.277, 20.553], [5.31, 6.614, 22.754], [5.311, 4.085, 22.944], [7.058, 3.765, 24.763], [3.445, 2.601, 20.899], [8.81, 9.34, 22.948], [5.165, 1.381, 20.665], [7.06, 5.203, 23.234], [10.563, 6.57, 24.706], [10.558, 1.321, 24.717], [5.002, 8.128, 19.996], [1.809, 9.335, 22.949], [3.845, 6.33, 16.474], [2.351, 6.295, 18.511], [1.809, 7.862, 24.337], [3.519, 10.561, 21.039], [4.72, 8.184, 15.636], [8.811, 4.09, 22.952], [0.667, 1.92, 12.195], [10.613, 5.473, 21.211], [8.559, 7.909, 14.724], [6.523, 8.811, 18.672], [5.318, 1.364, 22.756], [8.81, 6.617, 22.751], [3.557, 9.01, 24.768], [3.016, 1.04, 18.668], [2.263, 8.363, 20.33], [3.069, 4.132, 17.541], [4.244, 2.323, 17.816], [1.81, 2.616, 24.342], [0.474, 7.166, 17.536], [5.31, 7.864, 24.34], [1.593, 5.284, 8.606], [5.4, 10.484, 19.2], [10.562, 5.201, 23.234], [3.561, 6.568, 24.71], [1.815, 6.612, 22.752], [10.558, 9.012, 24.764], [3.56, 10.449, 23.239], [1.308, 3.697, 16.265], [7.06, 6.571, 24.708], [7.061, 9.013, 24.766], [8.811, 1.369, 22.756], [1.774, 6.554, 20.648], [1.812, 4.082, 22.948], [6.852, 7.897, 16.562], [3.562, 3.762, 24.765], [3.561, 5.2, 23.235], [8.809, 7.867, 24.336], [5.312, 2.617, 24.338], [3.563, 1.32, 24.709], [8.834, 0.524, 20.362], [1.806, 1.362, 22.759], [7.065, 5.213, 21.131], [8.192, 9.733, 19.074], [7.06, 10.455, 23.241], [1.918, 1.506, 20.621], [7.303, 7.164, 19.581], [5.542, 3.768, 16.005], [8.811, 2.616, 24.343], [4.66, 8.818, 17.499], [0.428, 0.501, 18.506], [7.065, 1.322, 24.717], [1.059, 10.588, 16.045], [10.024, 8.997, 17.167], [8.816, 6.066, 20.457], [10.496, 3.125, 17.571], [0.305, 2.869, 14.542], [8.557, 7.524, 10.382], [3.544, 5.641, 21.062], [5.45, 2.731, 19.187], [7.587, 2.434, 15.232], [7.954, 7.027, 15.923], [4.798, 5.582, 18.664], [5.646, 1.389, 16.651], [10.65, 0.239, 21.136], [7.307, 4.567, 10.148], [6.17, 2.34, 15.576], [5.702, 4.932, 14.159], [9.07, 6.658, 16.859], [1.82, 8.946, 17.773], [7.38, 5.761, 15.31], [8.994, 1.538, 13.266], [10.416, 7.056, 19.356], [8.816, 2.168, 19.231], [0.702, 4.061, 9.683], [9.903, 3.216, 19.015], [3.564, 5.638, 17.792], [5.26, 2.041, 14.29], [3.762, 4.137, 13.804], [0.588, 2.991, 19.956], [10.177, 2.499, 13.248], [0.653, 9.973, 17.471]]}, "run_times": ["melt and quench of 2 cells with the learned potential PET-MAD, 64 runs (171 atoms): 2,550 to 6,141 s each on 4 vCPUs (AMD EPYC, Intel Xeon).", "r²SCAN relaxation, 126 runs (171 atoms): 370 to 3,231 s each on 16 vCPUs (AMD EPYC, Intel Xeon).", "HSE06 single point, 4 runs (171 atoms): 713 to 1,000 s each on 16 vCPUs (AMD EPYC)."]}